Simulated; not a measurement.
{"material": "amorphous Al₀.₈Si₀.₂O₀.₉₇N₀.₄₂ on Si", "family": "amorphous insulators on silicon, germanium and other cubic channels", "design": {"channel": "Si", "host": "Al", "guest": "Si", "share": 0.2, "nitrogen": 0.3}, "what": "one periodic stack of amorphous Al₀.₈Si₀.₂O₀.₉₇N₀.₄₂ and Si(001), with two interfaces", "formula": "Al48N30O67Si100", "method": "A stack is periodic, with two abrupt interfaces on Si(001), and has no native oxide, interlayer, hydrogen or fixed charge. The insulator has just enough extra anions to take the electrons of the faces' cut bonds. The insulator was melted and quenched between the faces by the learned potential PET-MAD, with every mass set to 25 u, under restraints that keep the channel whole, its back bonds free of anions, the anions apart and the film unpolarised. Then r²SCAN relaxed it for up to about eight steps at one k-point, with the channel's inner planes held, and lined up the two sides by the potentials at their atoms. The insulator's edges are medians over 6 cells of the glass alone, which PET-MAD quenched and r²SCAN relaxed. They are from PBE0 with 1/ε∞ of exact exchange, in one snapshot of PET-MAD's zero-point and 300 K vibrations. The channel's edges are HSE06's at r²SCAN's lattice, with the valence edge raised as spin–orbit coupling raises r²SCAN's. The code is our DFT code, but for the channel's lattice and spin–orbit shift and the glass's ε∞, which are VASP's.", "check_against_measurements": {"summary": "This method failed its check, against internal photoemission from one group on 12 channels and photoemission from seven groups on silicon. Between channels, a change in the insulator's conduction edge over the channel's valence edge was 0.68 eV off (root mean square), where 0.5 was allowed and predicting no change gives 0.70. A change of insulator was 0.69 eV off for electrons, against 0.64, and 0.87 for holes, against 0.92. Without silica, both were about twice as far off as predicting no change. Against internal photoemission, the conduction edges of insulators other than silica lay 0.5 eV too low on silicon, on average, and 0.5 eV too high on germanium. Barriers for holes were 0.7 eV too high on average, and Al₂O₃'s and HfO₂'s on silicon 0.9 to 2.3 eV too high. Nine of the alloy channels weren't compared, SiGe among them. The channel's gap, which the barrier for electrons subtracts, is unchecked, as are the density, the permittivity and the bonds.", "properties": {}}, "caveats": ["The potential feels no long-range field, and it sets where the ions near the interface end up, and so the interface's dipole. Melting eight pairs again in r²SCAN moved their mean barriers by up to 0.7 eV, and the standard errors leave that out.", "A stack has a gap if r²SCAN gives it over 0.3 eV at its one k-point. The others are averaged in, and the mean is unsound if they are the majority.", "By our own rule, a cell is partly crystallised if its cations' strongest Bragg peak is over half a perfect crystal's. Glassy ones have 0.15 to 0.4 of it, and some lie between.", "The hybrid's gaps of these glasses can miss those of real films by about 2 eV either way. Silica's is 9.9 eV against a measured 8.9 (Afanas'ev and Stesmans, 2000)."], "why_null": "On silicon, melts by this potential put the conduction edges of Al₂O₃, AlN and ZrO₂ 0.9 to 1.7 eV below those from internal photoemission, so such melts' barriers are left null where the cations are mostly Al or mostly Zr.", "against_photoemission": "This very pair wasn't compared. In the check's Al₂O₃ on Si, the insulator's conduction edge over the channel's valence edge is 1.37 eV below the median of 4 series of measurements (whose values span 0.6 eV), and the barrier for holes is 1.87 eV above the median of 6 series of measurements (whose values span 1.0 eV). Nitrogen moves the valence edge, and this design may miss by another amount.", "this_stack": {"electron_barrier_ev": null, "hole_barrier_ev": null, "r2scan_gap_at_one_k_point_ev": 0.728}, "mean_of_all_stacks": {"electron_barrier_ev": null, "hole_barrier_ev": null, "percent_with_a_gap": 70.0}, "partly_crystallised": false, "strongest_bragg_peak_of_the_cations": 0.214, "mean_atom_of_the_channel_faces": {"bonds_to_insulator_anions": 1.875, "bonds_to_insulator_cations": 0.188, "bonds_along_the_face": 0.0, "share_with_under_four_bonds": 0.125}, "largest_force_left_ev_angstrom": 0.131, "quench_ps": 13.8, "structure_from_learned_potential": {"lattice_angstrom": [[10.88, 0.0, 0.0], [0.0, 10.88, 0.0], [0.0, 0.0, 32.643]], "sites_fractional": [["Si", 0.9927, 0.9718, 0.415], ["Si", 0.3028, 0.2788, 0.42], ["Si", 0.9908, 0.4709, 0.4156], ["Si", 0.2917, 0.7669, 0.4184], ["Si", 0.5026, 0.9746, 0.4258], ["Si", 0.7737, 0.2751, 0.4204], ["Si", 0.5004, 0.5008, 0.4204], ["Si", 0.7965, 0.7768, 0.4002], ["Si", 0.1395, 0.3656, 0.3772], ["Si", 0.395, 0.1214, 0.3799], ["Si", 0.1384, 0.8687, 0.3759], ["Si", 0.3842, 0.6233, 0.3752], ["Si", 0.6332, 0.3807, 0.3778], ["Si", 0.8789, 0.1245, 0.3784], ["Si", 0.6273, 0.8779, 0.3748], ["Si", 0.8878, 0.6103, 0.3716], ["Si", 0.0043, 0.2476, 0.335], ["Si", 0.2572, 0.0057, 0.3356], ["Si", 0.0076, 0.7517, 0.3331], ["Si", 0.2513, 0.5014, 0.3344], ["Si", 0.5069, 0.2519, 0.3354], ["Si", 0.7536, 0.0058, 0.334], ["Si", 0.5031, 0.7513, 0.3332], ["Si", 0.7485, 0.4996, 0.3323], ["Si", 0.125, 0.125, 0.2916], ["Si", 0.375, 0.375, 0.2916], ["Si", 0.125, 0.625, 0.2916], ["Si", 0.375, 0.875, 0.2916], ["Si", 0.625, 0.125, 0.2916], ["Si", 0.875, 0.375, 0.2916], ["Si", 0.625, 0.625, 0.2916], ["Si", 0.875, 0.875, 0.2916], ["Si", 0.0, 0.0, 0.25], ["Si", 0.25, 0.25, 0.25], ["Si", 0.0, 0.5, 0.25], ["Si", 0.25, 0.75, 0.25], ["Si", 0.5, 0.0, 0.25], ["Si", 0.75, 0.25, 0.25], ["Si", 0.5, 0.5, 0.25], ["Si", 0.75, 0.75, 0.25], ["Si", 0.125, 0.375, 0.2083], ["Si", 0.375, 0.125, 0.2083], ["Si", 0.125, 0.875, 0.2083], ["Si", 0.375, 0.625, 0.2083], ["Si", 0.625, 0.375, 0.2083], ["Si", 0.875, 0.125, 0.2083], ["Si", 0.625, 0.875, 0.2083], ["Si", 0.875, 0.625, 0.2083], ["Si", 0.0, 0.25, 0.1666], ["Si", 0.25, 0.0, 0.1666], ["Si", 0.0, 0.75, 0.1666], ["Si", 0.25, 0.5, 0.1666], ["Si", 0.5, 0.25, 0.1666], ["Si", 0.75, 0.0, 0.1666], ["Si", 0.5, 0.75, 0.1666], ["Si", 0.75, 0.5, 0.1666], ["Si", 0.125, 0.125, 0.125], ["Si", 0.375, 0.375, 0.125], ["Si", 0.125, 0.625, 0.125], ["Si", 0.375, 0.875, 0.125], ["Si", 0.625, 0.125, 0.125], ["Si", 0.875, 0.375, 0.125], ["Si", 0.625, 0.625, 0.125], ["Si", 0.875, 0.875, 0.125], ["Si", 0.9946, 0.0023, 0.0846], ["Si", 0.2536, 0.2504, 0.0837], ["Si", 0.9959, 0.5, 0.083], ["Si", 0.2491, 0.7559, 0.0837], ["Si", 0.5027, 0.9945, 0.083], ["Si", 0.7393, 0.2628, 0.0828], ["Si", 0.4924, 0.5048, 0.0824], ["Si", 0.7453, 0.7548, 0.0816], ["Si", 0.1263, 0.3761, 0.0435], ["Si", 0.3744, 0.1164, 0.0432], ["Si", 0.12, 0.8797, 0.0422], ["Si", 0.3782, 0.6428, 0.041], ["Si", 0.5981, 0.3733, 0.0373], ["Si", 0.87, 0.1334, 0.0466], ["Si", 0.6216, 0.8758, 0.0369], ["Si", 0.8528, 0.6128, 0.0403], ["Si", 0.023, 0.2228, 0.0053], ["Si", 0.2313, 0.0178, 0.0007], ["Si", 0.0131, 0.7206, 0.0123], ["Si", 0.227, 0.5338, 0.0066], ["Si", 0.4949, 0.2145, 0.9926], ["Si", 0.7252, 0.0391, 0.0035], ["Si", 0.5148, 0.7385, 0.9903], ["Si", 0.6996, 0.5154, 0.9952], ["O", 0.1531, 0.2203, 0.6459], ["N", 0.1046, 0.8115, 0.5973], ["Al", 0.0666, 0.6647, 0.6939], ["O", 0.9183, 0.364, 0.7496], ["N", 0.6218, 0.1359, 0.9753], ["Al", 0.3881, 0.5198, 0.7884], ["Al", 0.0834, 0.3766, 0.6415], ["Al", 0.8182, 0.8145, 0.7007], ["O", 0.7492, 0.26, 0.8995], ["O", 0.2255, 0.1065, 0.8835], ["Si", 0.8645, 0.6055, 0.6352], ["Al", 0.9816, 0.4298, 0.706], ["Al", 0.422, 0.9074, 0.6562], ["Al", 0.3441, 0.8388, 0.4933], ["Al", 0.0165, 0.7299, 0.5614], ["O", 0.7858, 0.4815, 0.6212], ["O", 0.3934, 0.4436, 0.8912], ["Al", 0.6458, 0.5218, 0.5944], ["N", 0.5888, 0.1881, 0.6818], ["N", 0.2719, 0.9768, 0.5107], ["Al", 0.2844, 0.1439, 0.6316], ["O", 0.6723, 0.6004, 0.5455], ["Al", 0.0561, 0.9179, 0.7356], ["O", 0.1783, 0.3043, 0.9198], ["Si", 0.6563, 0.0633, 0.6591], ["O", 0.5447, 0.248, 0.7763], ["Al", 0.1305, 0.2967, 0.5458], ["Al", 0.0416, 0.1139, 0.7765], ["N", 0.531, 0.106, 0.5475], ["O", 0.6713, 0.6222, 0.8009], ["Al", 0.7865, 0.9645, 0.788], ["O", 0.7574, 0.4328, 0.9585], ["O", 0.0232, 0.4754, 0.8122], ["N", 0.0428, 0.1883, 0.5166], ["Si", 0.9287, 0.3635, 0.7987], ["O", 0.589, 0.0227, 0.7601], ["Al", 0.2954, 0.4513, 0.7145], ["Al", 0.4317, 0.7077, 0.5817], ["Al", 0.6826, 0.4904, 0.8299], ["O", 0.1657, 0.062, 0.8148], ["O", 0.3118, 0.0262, 0.6686], ["Al", 0.8318, 0.1737, 0.8569], ["N", 0.1237, 0.4104, 0.588], ["Al", 0.664, 0.8102, 0.6316], ["O", 0.1152, 0.6233, 0.5367], ["O", 0.7001, 0.7827, 0.4995], ["Al", 0.2239, 0.7348, 0.6249], ["Si", 0.7072, 0.8978, 0.8767], ["Al", 0.573, 0.1105, 0.8079], ["O", 0.9825, 0.8052, 0.7074], ["Si", 0.2963, 0.0298, 0.8449], ["O", 0.5498, 0.5771, 0.46], ["Al", 0.2606, 0.0351, 0.7198], ["N", 0.4592, 0.8377, 0.7061], ["Al", 0.5318, 0.1563, 0.7311], ["N", 0.6853, 0.5121, 0.8852], ["O", 0.2483, 0.7117, 0.4668], ["O", 0.9479, 0.9782, 0.7743], ["O", 0.9175, 0.7851, 0.5233], ["N", 0.3159, 0.8778, 0.8586], ["O", 0.2991, 0.0013, 0.956], ["O", 0.959, 0.0238, 0.5657], ["Al", 0.631, 0.0223, 0.5834], ["O", 0.2965, 0.6076, 0.5884], ["O", 0.1283, 0.7062, 0.8065], ["N", 0.8869, 0.8595, 0.4318], ["O", 0.8296, 0.023, 0.4954], ["O", 0.4077, 0.2313, 0.6152], ["O", 0.1486, 0.409, 0.695], ["O", 0.3639, 0.8149, 0.6152], ["Al", 0.0918, 0.1566, 0.8549], ["Al", 0.382, 0.2369, 0.7847], ["O", 0.8836, 0.3761, 0.4307], ["Al", 0.2536, 0.7476, 0.8334], ["Si", 0.7795, 0.4126, 0.9097], ["N", 0.7455, 0.1245, 0.6197], ["O", 0.3452, 0.5985, 0.744], ["Al", 0.5029, 0.3092, 0.6523], ["O", 0.4139, 0.3954, 0.6855], ["Al", 0.6055, 0.8899, 0.7269], ["O", 0.4992, 0.6763, 0.8855], ["O", 0.0748, 0.0278, 0.4509], ["O", 0.1136, 0.6285, 0.9925], ["N", 0.9833, 0.2215, 0.815], ["O", 0.3945, 0.3978, 0.4339], ["O", 0.2204, 0.882, 0.7405], ["Al", 0.6473, 0.651, 0.9153], ["N", 0.6035, 0.36, 0.6076], ["Si", 0.2013, 0.5179, 0.562], ["O", 0.9246, 0.4246, 0.8991], ["N", 0.7428, 0.8201, 0.7526], ["O", 0.8989, 0.6765, 0.7974], ["O", 0.2959, 0.4983, 0.9652], ["N", 0.5562, 0.9643, 0.6308], ["Al", 0.1692, 0.0979, 0.4867], ["N", 0.9308, 0.2992, 0.6627], ["N", 0.7773, 0.7118, 0.659], ["N", 0.2749, 0.2289, 0.4681], ["O", 0.8888, 0.6588, 0.5868], ["Al", 0.0245, 0.1526, 0.6721], ["N", 0.2213, 0.6932, 0.6779], ["O", 0.9964, 0.0203, 0.64], ["O", 0.5792, 0.0245, 0.4643], ["O", 0.8167, 0.0171, 0.9647], ["O", 0.7713, 0.0352, 0.887], ["Al", 0.0965, 0.9746, 0.5951], ["O", 0.793, 0.3752, 0.8201], ["Si", 0.3365, 0.3224, 0.5059], ["O", 0.7041, 0.2342, 0.4608], ["O", 0.9505, 0.2887, 0.9683], ["N", 0.9854, 0.5516, 0.6622], ["Al", 0.2422, 0.1474, 0.9384], ["O", 0.243, 0.0476, 0.591], ["O", 0.7261, 0.7881, 0.9092], ["Al", 0.7382, 0.1223, 0.9328], ["Al", 0.3516, 0.07, 0.5473], ["Al", 0.1663, 0.5799, 0.4859], ["Al", 0.3177, 0.3826, 0.932], ["Si", 0.0263, 0.6096, 0.7898], ["Al", 0.8354, 0.8653, 0.4849], ["Al", 0.6689, 0.1227, 0.4982], ["O", 0.4476, 0.739, 0.5272], ["Si", 0.4503, 0.5488, 0.8646], ["Al", 0.5123, 0.2661, 0.5701], ["N", 0.7239, 0.9497, 0.6865], ["N", 0.7431, 0.8823, 0.5851], ["Al", 0.7747, 0.3032, 0.6297], ["Si", 0.9082, 0.1174, 0.5275], ["O", 0.3184, 0.382, 0.7711], ["N", 0.4091, 0.1201, 0.8259], ["N", 0.0942, 0.0866, 0.7227], ["N", 0.6148, 0.6277, 0.9713], ["O", 0.3891, 0.2474, 0.9537], ["O", 0.0511, 0.5441, 0.4532], ["Al", 0.7756, 0.7421, 0.5517], ["O", 0.0475, 0.5819, 0.7412], ["N", 0.7569, 0.8572, 0.8299], ["O", 0.7806, 0.1876, 0.5389], ["N", 0.1351, 0.1333, 0.9842], ["O", 0.7377, 0.1104, 0.8144], ["Si", 0.7622, 0.7363, 0.7968], ["O", 0.4555, 0.8052, 0.9505], ["O", 0.5665, 0.6689, 0.6095], ["O", 0.3392, 0.6095, 0.833], ["O", 0.4718, 0.3497, 0.5245], ["Al", 0.4457, 0.84, 0.8979], ["Al", 0.014, 0.3105, 0.921], ["Al", 0.3221, 0.7484, 0.7178], ["N", 0.2387, 0.447, 0.5153], ["Al", 0.5859, 0.6657, 0.5027], ["O", 0.3651, 0.1424, 0.7398], ["O", 0.2844, 0.2276, 0.5441], ["N", 0.4031, 0.8594, 0.44], ["Al", 0.8579, 0.9999, 0.6089], ["O", 0.5605, 0.9343, 0.878], ["O", 0.9762, 0.1745, 0.8911], ["O", 0.5109, 0.477, 0.8236]]}, "structure_after_r2scan": {"lattice_angstrom": [[10.88, 0.0, 0.0], [0.0, 10.88, 0.0], [0.0, 0.0, 32.643]], "sites_fractional": [["Si", 0.9934, 0.9716, 0.4136], ["Si", 0.3007, 0.2757, 0.4189], ["Si", 0.9905, 0.4678, 0.4148], ["Si", 0.2909, 0.7656, 0.4169], ["Si", 0.503, 0.9726, 0.4245], ["Si", 0.7743, 0.2733, 0.4192], ["Si", 0.4974, 0.4969, 0.4183], ["Si", 0.7973, 0.7737, 0.3981], ["Si", 0.1388, 0.3635, 0.3768], ["Si", 0.3949, 0.1198, 0.3798], ["Si", 0.1388, 0.8676, 0.3752], ["Si", 0.3822, 0.6216, 0.3743], ["Si", 0.6329, 0.3781, 0.3773], ["Si", 0.8788, 0.1233, 0.378], ["Si", 0.6273, 0.8756, 0.3739], ["Si", 0.8873, 0.6054, 0.3709], ["Si", 0.0029, 0.247, 0.3345], ["Si", 0.2574, 0.005, 0.3351], ["Si", 0.0068, 0.751, 0.3329], ["Si", 0.2496, 0.4996, 0.3338], ["Si", 0.5057, 0.2509, 0.3349], ["Si", 0.754, 0.0054, 0.3335], ["Si", 0.5019, 0.7503, 0.3326], ["Si", 0.7469, 0.4976, 0.3316], ["Si", 0.125, 0.125, 0.2916], ["Si", 0.375, 0.375, 0.2916], ["Si", 0.125, 0.625, 0.2916], ["Si", 0.375, 0.875, 0.2916], ["Si", 0.625, 0.125, 0.2916], ["Si", 0.875, 0.375, 0.2916], ["Si", 0.625, 0.625, 0.2916], ["Si", 0.875, 0.875, 0.2916], ["Si", 0.0, 0.0, 0.25], ["Si", 0.25, 0.25, 0.25], ["Si", 0.0, 0.5, 0.25], ["Si", 0.25, 0.75, 0.25], ["Si", 0.5, 0.0, 0.25], ["Si", 0.75, 0.25, 0.25], ["Si", 0.5, 0.5, 0.25], ["Si", 0.75, 0.75, 0.25], ["Si", 0.125, 0.375, 0.2083], ["Si", 0.375, 0.125, 0.2083], ["Si", 0.125, 0.875, 0.2083], ["Si", 0.375, 0.625, 0.2083], ["Si", 0.625, 0.375, 0.2083], ["Si", 0.875, 0.125, 0.2083], ["Si", 0.625, 0.875, 0.2083], ["Si", 0.875, 0.625, 0.2083], ["Si", 0.0, 0.25, 0.1666], ["Si", 0.25, 0.0, 0.1666], ["Si", 0.0, 0.75, 0.1666], ["Si", 0.25, 0.5, 0.1666], ["Si", 0.5, 0.25, 0.1666], ["Si", 0.75, 0.0, 0.1666], ["Si", 0.5, 0.75, 0.1666], ["Si", 0.75, 0.5, 0.1666], ["Si", 0.125, 0.125, 0.125], ["Si", 0.375, 0.375, 0.125], ["Si", 0.125, 0.625, 0.125], ["Si", 0.375, 0.875, 0.125], ["Si", 0.625, 0.125, 0.125], ["Si", 0.875, 0.375, 0.125], ["Si", 0.625, 0.625, 0.125], ["Si", 0.875, 0.875, 0.125], ["Si", 0.9948, 0.0024, 0.0844], ["Si", 0.2503, 0.2517, 0.083], ["Si", 0.9979, 0.4984, 0.0825], ["Si", 0.2508, 0.753, 0.0834], ["Si", 0.5012, 0.9957, 0.0831], ["Si", 0.7403, 0.261, 0.0825], ["Si", 0.492, 0.5038, 0.0824], ["Si", 0.745, 0.7542, 0.0823], ["Si", 0.1215, 0.3723, 0.0405], ["Si", 0.3701, 0.1151, 0.0431], ["Si", 0.1214, 0.8787, 0.0423], ["Si", 0.3754, 0.6366, 0.0396], ["Si", 0.5942, 0.3693, 0.0374], ["Si", 0.8687, 0.1309, 0.0456], ["Si", 0.6181, 0.8724, 0.0377], ["Si", 0.8489, 0.61, 0.0411], ["Si", 0.0183, 0.2173, 0.0022], ["Si", 0.2317, 0.0146, 0.9994], ["Si", 0.017, 0.7116, 0.0168], ["Si", 0.2257, 0.5284, 0.0038], ["Si", 0.4898, 0.2112, 0.9925], ["Si", 0.7218, 0.0328, 0.0045], ["Si", 0.5136, 0.7358, 0.9911], ["Si", 0.6961, 0.5132, 0.997], ["O", 0.1485, 0.2172, 0.6439], ["N", 0.1019, 0.8053, 0.5959], ["Al", 0.0616, 0.663, 0.6913], ["O", 0.9009, 0.3718, 0.7483], ["N", 0.6165, 0.1297, 0.9767], ["Al", 0.3901, 0.5103, 0.788], ["Al", 0.0786, 0.3739, 0.6405], ["Al", 0.8102, 0.8103, 0.6991], ["O", 0.7367, 0.2561, 0.9026], ["O", 0.2137, 0.0975, 0.8818], ["Si", 0.8602, 0.6026, 0.6328], ["Al", 0.9754, 0.4296, 0.7051], ["Al", 0.4204, 0.8997, 0.6557], ["Al", 0.3422, 0.8372, 0.4914], ["Al", 0.0143, 0.7258, 0.5591], ["O", 0.7816, 0.4787, 0.6188], ["O", 0.4042, 0.4293, 0.8889], ["Al", 0.6423, 0.5135, 0.5916], ["N", 0.582, 0.1782, 0.6814], ["N", 0.2679, 0.9723, 0.51], ["Al", 0.2793, 0.1386, 0.6306], ["O", 0.6695, 0.5949, 0.543], ["Al", 0.045, 0.9135, 0.7338], ["O", 0.1734, 0.2987, 0.9167], ["Si", 0.6564, 0.0552, 0.66], ["O", 0.536, 0.2364, 0.7769], ["Al", 0.1265, 0.2916, 0.5456], ["Al", 0.0439, 0.1125, 0.7717], ["N", 0.5231, 0.0982, 0.5484], ["O", 0.7318, 0.5986, 0.8025], ["Al", 0.7716, 0.9661, 0.7841], ["O", 0.7564, 0.4303, 0.9608], ["O", 0.9966, 0.4915, 0.8116], ["N", 0.04, 0.1845, 0.516], ["Si", 0.9334, 0.3622, 0.7963], ["O", 0.5901, 0.0124, 0.762], ["Al", 0.2911, 0.4426, 0.7146], ["Al", 0.4272, 0.7029, 0.5792], ["Al", 0.6968, 0.4734, 0.8309], ["O", 0.1571, 0.0416, 0.8133], ["O", 0.3101, 0.0191, 0.6665], ["Al", 0.8074, 0.1801, 0.8576], ["N", 0.1201, 0.4078, 0.5869], ["Al", 0.6578, 0.7971, 0.6261], ["O", 0.1124, 0.6185, 0.5349], ["O", 0.7001, 0.7759, 0.4962], ["Al", 0.2223, 0.7298, 0.6234], ["Si", 0.7042, 0.8943, 0.8749], ["Al", 0.5629, 0.1007, 0.8094], ["O", 0.9748, 0.8018, 0.7043], ["Si", 0.2857, 0.0166, 0.8442], ["O", 0.5459, 0.5728, 0.4583], ["Al", 0.2572, 0.0227, 0.7176], ["N", 0.4517, 0.8342, 0.7066], ["Al", 0.5285, 0.1466, 0.7316], ["N", 0.6713, 0.5014, 0.8862], ["O", 0.2472, 0.7094, 0.4654], ["O", 0.9338, 0.9881, 0.77], ["O", 0.9165, 0.7802, 0.5206], ["N", 0.3128, 0.8668, 0.8594], ["O", 0.2976, 0.9972, 0.9543], ["O", 0.9562, 0.0137, 0.5628], ["Al", 0.6259, 0.0159, 0.5831], ["O", 0.2941, 0.603, 0.5864], ["O", 0.1515, 0.6824, 0.8028], ["N", 0.8878, 0.8573, 0.4291], ["O", 0.8292, 0.0186, 0.4927], ["O", 0.4034, 0.2258, 0.6149], ["O", 0.143, 0.4036, 0.6947], ["O", 0.3632, 0.8096, 0.6137], ["Al", 0.0902, 0.1558, 0.8492], ["Al", 0.3726, 0.2243, 0.7842], ["O", 0.8838, 0.3735, 0.4306], ["Al", 0.2626, 0.7318, 0.8341], ["Si", 0.7699, 0.407, 0.9124], ["N", 0.7412, 0.1157, 0.6191], ["O", 0.3446, 0.5889, 0.7431], ["Al", 0.499, 0.3015, 0.6523], ["O", 0.409, 0.387, 0.6852], ["Al", 0.6001, 0.8803, 0.7272], ["O", 0.5011, 0.67, 0.8862], ["O", 0.0712, 0.0256, 0.4508], ["O", 0.1113, 0.626, 0.9916], ["N", 0.0284, 0.2412, 0.805], ["O", 0.3906, 0.3958, 0.4325], ["O", 0.2095, 0.8729, 0.7383], ["Al", 0.646, 0.6491, 0.9162], ["N", 0.6017, 0.3519, 0.6071], ["Si", 0.1977, 0.5135, 0.5603], ["O", 0.9128, 0.424, 0.8998], ["N", 0.7349, 0.8046, 0.7511], ["O", 0.9295, 0.7243, 0.7921], ["O", 0.287, 0.4953, 0.9606], ["N", 0.561, 0.9495, 0.6318], ["Al", 0.168, 0.0948, 0.4858], ["N", 0.9261, 0.2948, 0.6609], ["N", 0.7718, 0.7108, 0.6561], ["N", 0.274, 0.2253, 0.4673], ["O", 0.8855, 0.6556, 0.5844], ["Al", 0.0202, 0.1476, 0.6697], ["N", 0.2179, 0.6886, 0.6762], ["O", 0.9913, 0.017, 0.6367], ["O", 0.5782, 0.0202, 0.464], ["O", 0.809, 0.0072, 0.9648], ["O", 0.7617, 0.034, 0.8871], ["Al", 0.0935, 0.9681, 0.5932], ["O", 0.803, 0.3442, 0.8244], ["Si", 0.3336, 0.3178, 0.5053], ["O", 0.7047, 0.232, 0.4599], ["O", 0.9445, 0.2673, 0.9627], ["N", 0.9799, 0.5479, 0.6603], ["Al", 0.2363, 0.1415, 0.9365], ["O", 0.2377, 0.0431, 0.59], ["O", 0.7278, 0.782, 0.9063], ["Al", 0.73, 0.1137, 0.9341], ["Al", 0.3469, 0.0644, 0.5467], ["Al", 0.1665, 0.5765, 0.4842], ["Al", 0.316, 0.3764, 0.9289], ["Si", 0.028, 0.6166, 0.7868], ["Al", 0.8354, 0.8607, 0.482], ["Al", 0.6722, 0.1171, 0.4958], ["O", 0.4467, 0.7365, 0.5254], ["Si", 0.4709, 0.5364, 0.8648], ["Al", 0.5077, 0.2586, 0.5698], ["N", 0.7242, 0.9552, 0.692], ["N", 0.7383, 0.8763, 0.5816], ["Al", 0.7726, 0.2963, 0.6287], ["Si", 0.9068, 0.1107, 0.5256], ["O", 0.3178, 0.3737, 0.7708], ["N", 0.3987, 0.1075, 0.8253], ["N", 0.0922, 0.0774, 0.7187], ["N", 0.6157, 0.6264, 0.9722], ["O", 0.3851, 0.2436, 0.953], ["O", 0.049, 0.5421, 0.4525], ["Al", 0.774, 0.7366, 0.548], ["O", 0.0411, 0.5789, 0.7386], ["N", 0.7512, 0.8574, 0.8273], ["O", 0.7776, 0.1776, 0.5381], ["N", 0.1341, 0.1283, 0.9832], ["O", 0.7284, 0.1089, 0.8148], ["Si", 0.779, 0.7357, 0.7957], ["O", 0.4569, 0.8015, 0.9506], ["O", 0.5616, 0.66, 0.6068], ["O", 0.3529, 0.5973, 0.8336], ["O", 0.4688, 0.344, 0.5246], ["Al", 0.4433, 0.8344, 0.8982], ["Al", 0.0074, 0.3059, 0.9165], ["Al", 0.3154, 0.7408, 0.7176], ["N", 0.2384, 0.4442, 0.5141], ["Al", 0.5841, 0.6616, 0.5002], ["O", 0.3607, 0.1296, 0.7391], ["O", 0.2795, 0.2234, 0.5433], ["N", 0.4011, 0.8589, 0.4385], ["Al", 0.854, 0.9937, 0.6055], ["O", 0.5569, 0.9278, 0.8768], ["O", 0.9635, 0.1824, 0.8806], ["O", 0.5277, 0.4779, 0.8199]]}, "definitions": "The barrier for holes is the channel's valence edge less the insulator's, and that for electrons is the insulator's conduction edge less the channel's. By our own rule, the glass's valence edge passes over one filled level for every 20 anions, which in oxides usually puts it 0.2 to 0.7 eV under the highest, and with nitrogen can put it further. Its conduction edge passes over up to as many empty levels that are spread over fewer than ten atoms.", "run_times": ["r²SCAN and HSE06 on the channel's crystal in our DFT code (8 atoms): 26 s on 16 vCPUs (Intel Xeon).", "melt, quench and vibrations of the glass with PET-MAD, 6 runs (127 atoms): 1,505 to 2,962 s each on 4 vCPUs (AMD EPYC, Intel Xeon).", "r²SCAN relaxation of the glass in our DFT code, 6 runs (127 atoms): 155 to 329 s each on 16 vCPUs (Intel Xeon).", "levels of the glass in our DFT code, once with HSE06 and twice with dielectric-dependent PBE0, 6 runs (127 atoms): 204 to 456 s each on 16 vCPUs (Intel Xeon).", "melt and quench of the insulator on the channel with PET-MAD, 10 runs (245 atoms): 683 to 1,136 s each on 16 vCPUs (AMD EPYC, Intel Xeon).", "r²SCAN relaxation of the stack in our DFT code, 10 runs (245 atoms): 133 to 313 s each on 16 vCPUs (Intel Xeon)."]}